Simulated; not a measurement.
{"formula": "KIn2GaBr4", "space_group": "P2/m", "property": "Bader charges", "method": {"name": "r²SCAN+rVV10, with Bader's analysis of the density", "program": "our DFT code", "known_error": "In our tests on over 100 crystals, our DFT code's and VASP's mean charges of an element differed by 0.01 e in the median, and by about 0.3 e at most, in perchlorates, where our DFT code's match a calculation with all the electrons."}, "notes": ["A Bader charge is not an oxidation state: in a salt it's usually smaller, and in an alloy it also counts how the atoms share the space.", "Our own script averages the atoms' charges, and gives any maximum of the density on a bond between two like atoms of a non-metal or metalloid to those atoms.", "The remaining notes are on the crystal's structure and ground state.", "The gap of a halide in r²SCAN+rVV10 is typically 25 to 35% too narrow, by our tests."], "structure": {"cell": {"a": 7.854, "b": 4.542, "c": 8.025, "beta": 109.07}, "sites": [["K", "1a", 0, 0, 0], ["In", "1f", 0, 0.5, 0.5], ["In", "1g", 0.5, 0, 0.5], ["Ga", "1e", 0.5, 0.5, 0], ["Br", "2m", 0.2588, 0, 0.7636], ["Br", "2n", 0.2514, 0.5, 0.2396]], "relaxed_in": "r²SCAN+rVV10", "starting_structure": "a calculated one from the Alexandria database"}, "values": {"mean_charges_e": {"K": 0.83, "In": 0.72, "Ga": 0.66, "Br": -0.73}, "mean_basin_volumes_Å3": {"K": 21.0, "In": 31.6, "Ga": 25.3, "Br": 40.3}}, "ground_state": {"method": "r²SCAN+rVV10", "program": "our DFT code", "energy_above_hull_meV_per_atom": 115, "magnetic_order": "none"}, "run_times": {"this_property": ["Our DFT code, r²SCAN+rVV10 single point with Bader charges (8 atoms, 128 k-points): 31 s on 4 vCPUs (Intel Xeon)."]}}